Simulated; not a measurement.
{"formula": "LuAl3", "space_group": "Pm-3m", "property": "Seebeck coefficient against doping and temperature", "of": {"carriers": "electrons"}, "method": {"name": "Boltzmann equation at a constant relaxation time, on r²SCAN's bands with spin–orbit coupling", "program": "The DFT code and BoltzTraP2 26.3.1", "known_error": "In our tests on six undoped semimetals at 300 K, it had the wrong sign in four, and missed the measured coefficients by 9 to 177 μV/K. In later tests with the DFT code on ScAs and WSi₂, whose bands overlap by over 1 eV, it had the right signs, and missed their small coefficients by up to 7 μV/K. Our only test on a doped crystal whose bands overlap by over 0.1 eV in r²SCAN was Cu₃SbSe₄, which is really a semiconductor, and there it missed measured coefficients by up to 340 μV/K."}, "notes": ["Each mass is that of one parabolic band with as many electrons and the same conductivity or Seebeck coefficient. Those are of the electrons alone, and count the undoped crystal's own among them. The Seebeck mass is null where no such band was found.", "While one sign of carrier conducts, the coefficient depends on how the relaxation time changes with energy, and not on its length. The second set of values has scattering in proportion to the density of states, which in doped crystals missed measurements by more, nearly always falling short, and sometimes had the wrong sign. Among undoped semimetals it had the measured sign in CoSi, NbP, NbAs, TaAs and ScAs, but on r²SCAN's bands not in Fe₂VAl.", "Doping only moves the Fermi level in the static crystal's bands, which is crude at 10²¹ per cm³. Phonon drag and polarons are left out, and whether the crystal can be so doped or so heated isn't calculated."], "caution": "Some of these results are doubtful; see the notes after them.", "values": {"net_doping_per_cm3": [1e+18, 1e+19, 1e+20, 1e+21], "seebeck_coefficient_microvolt_per_K": {"300 K": [0, 0, 0, 1], "600 K": [0, 0, 0, 1], "900 K": [0, 0, 0, 0]}, "seebeck_coefficient_with_scattering_by_density_of_states_microvolt_per_K": {"300 K": [5, 5, 5, 2], "600 K": [4, 4, 4, 4], "900 K": [3, 3, 3, 4]}, "conductivity_over_relaxation_time_1e18_per_ohm_m_s": {"300 K": [780, 780, 780, 780], "600 K": [780, 780, 780, 780], "900 K": [780, 780, 780, 780]}, "undoped_seebeck_coefficient_microvolt_per_K": {"300 K": 0, "600 K": 0, "900 K": 0}, "undoped_seebeck_coefficient_with_scattering_by_density_of_states_microvolt_per_K": {"300 K": 5, "600 K": 4, "900 K": 3}, "undoped_conductivity_over_relaxation_time_1e18_per_ohm_m_s": {"300 K": 780, "600 K": 780, "900 K": 780}, "undoped_carriers_of_each_sign_per_cm3": {"300 K": 5.8e+21, "600 K": 5.8e+21, "900 K": 5.8e+21}, "fermi_level_above_the_conduction_band_bottom_eV": {"300 K": [2.71, 2.71, 2.71, 2.77], "600 K": [2.7, 2.7, 2.71, 2.77], "900 K": [2.7, 2.7, 2.71, 2.77]}, "conductivity_mass_in_electron_masses": {"300 K": [0.44, 0.44, 0.44, 0.44], "600 K": [0.44, 0.44, 0.44, 0.44], "900 K": [0.44, 0.44, 0.44, 0.44]}, "seebeck_mass_in_electron_masses": {"300 K": [null, null, null, null], "600 K": [0.44, 0.44, 0.45, 0.57], "900 K": [0.54, 0.54, 0.55, 0.67]}, "highest_power_factor_over_relaxation_time_1e10_W_per_m_K2_s": {"900 K": 0.00061}, "doping_at_that_power_factor_per_cm3": {"900 K": 1e+17}, "seebeck_coefficient_at_that_power_factor_microvolt_per_K": {"900 K": 0}, "overlap_of_these_bands_eV": 3.64}, "structure": {"cell": {"a": 4.159}, "sites": [["Lu", "1a", 0, 0, 0], ["Al", "3c", 0, 0.5, 0.5]], "relaxed_in": "r²SCAN", "starting_structure": "a calculated one from the Materials Project"}, "ground_state": {"method": "r²SCAN", "program": "dft", "energy_above_hull_meV_per_atom": 0, "magnetic_order": "none"}, "notes_on_the_results": {"notes": ["The undoped crystal's own electrons and holes change the coefficient by 10 μV/K or more up to 10²¹ per cm³ at 300 K, up to 10²¹ at 600 K and up to 10²¹ at 900 K, and the second set's often at heavier doping and lower temperature too. Those values, of which some even have their sign reversed, hang on the overlap, and on giving electrons and holes the same relaxation time. r²SCAN can close a real gap. HSE06 gives these bands no gap.", "The bands have an overlap of 3.64 eV, against an overlap of 3.85 eV without spin–orbit coupling. A narrow gap or an overlap can change much with the method, and these results with it.", "Within 0.3 eV of their bottom, the conduction bands have minima at R (one valley). Valleys with a barrier of under 15 meV between them count as one.", "BoltzTraP2 interpolated the bands from 663 k-points that symmetry leaves distinct, and misses further points in and around the overlap by about 11 meV.", "If the real crystal has a gap, even HSE06 may leave it too narrow or closed, since the structure was relaxed without one, which can move the bonds that set it.", "The undoped values hang on the overlap, and the coefficient above all on the assumption that electrons and holes have the same relaxation time.", "The highest power factor is sought among the dopings of 10¹⁷ to 10²¹ per cm³ that give the coefficient the carriers' own sign, and leave the Fermi level within 0.5 eV of the overlap. At 900 K it is still rising at one of those limits. At 300 and 600 K there is no such doping. At 900 K its coefficient is under 100 μV/K in size, so the carriers' own conduction of heat would leave a poor thermoelectric.", "The remaining notes are on the crystal's structure and ground state.", "Learned potentials relaxed some other structures of this formula and put them higher, and DFT didn't calculate them, so one may still be lower."]}, "run_times": {"this_property": ["r²SCAN+SOC single point with band energies (4 atoms, 686 k-points, bands at 28 k-points): 8 s on 4 vCPUs (AMD EPYC).", "r²SCAN+SOC single point with band energies, 3 runs (4 atoms, 686 k-points): from 7 s (bands at 158 k-points) to 9 s (bands at 255 k-points) on 16 vCPUs (AMD EPYC), summing to 24 s.", "BoltzTraP2, band interpolation and Boltzmann transport (4 atoms, 10 bands, 663 irreducible k-points): 32 s on 4 vCPUs (AMD EPYC).", "BoltzTraP2, band interpolation and search for valleys (4 atoms, 10 bands, 663 irreducible k-points): 23 s on 4 vCPUs (AMD EPYC).", "Together these used 11 vCPU-minutes."]}}